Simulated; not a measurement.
{"formula": "PdAu6Zn8", "space_group": "R-3", "property": "electric field gradients and quadrupole couplings", "method": {"name": "r²SCAN", "program": "our DFT code", "known_error": "These runs use's own PAW data, which differ from the ground state's."}, "notes": ["The gradients are for atoms at rest. Vzz is the tensor's principal value of largest size. A coupling is the size of eQVzz/h, for the isotope's tabulated quadrupole moment Q (Stone, IAEA, INDC(NDS)-0833, 2021). A site's number counts its element's sites in the structure's order.", "Spin–orbit coupling is left out, which can move the gradients at and beside Au. In our tests it moved some heavy elements' by next to nothing, and Bi's in Bi₂Se₃ by over half."], "caution": "Some of these results are doubtful; see the notes after them.", "structure": {"cell": {"a": 7.528, "c": 15.889}, "sites": [["Pd", "3a", 0, 0, 0], ["Au", "18f", 0.0011, 0.3511, 0.9401], ["Zn", "6c", 0, 0, 0.3356], ["Zn", "18f", 0.0009, 0.3068, 0.1132]], "relaxed_in": "r²SCAN", "starting_structure": "a calculated one from the Alexandria database"}, "values": {"sites": {"Pd": {"Vzz_1e21_V_per_m2": 2.2, "asymmetry": 0.0, "isotope": "105Pd", "quadrupole_coupling_size_MHz": 35.1, "highest_NQR_line_MHz": 10.5}, "Au": {"Vzz_1e21_V_per_m2": 10.7, "asymmetry": 0.86, "Vzz_axis": "at 89° to its shortest bond (to Zn)", "isotope": "197Au", "quadrupole_coupling_size_MHz": 142, "highest_NQR_line_MHz": 79.3}, "Zn1": {"Vzz_1e21_V_per_m2": 6.03, "asymmetry": 0.0, "isotope": "67Zn", "quadrupole_coupling_size_MHz": 17.8, "highest_NQR_line_MHz": 5.34}, "Zn2": {"Vzz_1e21_V_per_m2": -3.08, "asymmetry": 0.42, "isotope": "67Zn", "quadrupole_coupling_size_MHz": 9.09, "highest_NQR_line_MHz": 2.64}}}, "ground_state": {"method": "r²SCAN", "program": "our DFT code", "energy_above_hull_meV_per_atom": 79, "magnetic_order": "none"}, "notes_on_the_results": {"notes": ["By Löwdin's projections in our DFT code, Au's d orbitals hold 9.79 electrons, and dxy + dx²−y² − (dxz + dyz)/2 − dz² is 0.00, with z along the axis of Vzz. These counts move charge from anions to cations, so they compare only between sites with like neighbours, and to about 0.03 electron. A positive imbalance makes Vzz more positive, but uneven p orbitals, which aren't counted, often outweigh it.", "The gradient at Pd is what is left of large parts that cancel. In our repeats of gradients over 0.3 × 10²¹ V/m² that passed our other checks, our DFT code's and VASP's sizes differed by over a quarter at 3 of 36 sites of Pd.", "The gradient at Au is less sure than the known error says. Those of linear gold(I) were 11 to 38% too small, and those of square-planar gold(III) up to 1.9 mm/s off, most of all where the measured one is near zero.", "At Pd, Zn1 and Zn2, a coarser mesh of k-points may change the gradient by up to a quarter, or by 0.04 × 10²¹ V/m² where it is small.", "Where the asymmetry is near 1, Vzz's sign and axis say little."]}, "run_times": {"this_property": ["Our DFT code, r²SCAN single point with electric field gradients (15 atoms, 784 k-points): 3.1 min on 4 vCPUs (Intel Xeon).", "Our DFT code, r²SCAN single point with electric field gradients on a coarser k-mesh as a check (15 atoms, 400 k-points): 1.7 min on 4 vCPUs (Intel Xeon).", "Our DFT code, r²SCAN single point (15 atoms, 7×7×7 k-mesh): 17 s on 16 vCPUs (Intel Xeon).", "Together these used 24 vCPU-minutes."]}}